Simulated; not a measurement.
{"material": "amorphous SiO₂/largely crystalline HfO₂ with an oxide layer of 75% Na and 25% Ta", "family": "dipole layers between amorphous silica and largely crystalline hafnia", "design": {"dopant": "Na", "codopant": "Ta", "share": 25}, "added_cations_1e14_per_cm2": {"Na": 5.44, "Ta": 1.81}, "method": "Learned potentials made this structure. NEP89 quenched the two films, and PET-MAD relaxed them, and then, with every mass set to 25 u, melted the middle of the stack at 5000 K, held it at 3200 K for 4.5 ps, cooled it to 1400 K in 9 ps and then to 100 K, and relaxed it. r²SCAN at 500 eV (PAW, Γ point, dipole correction) then relaxed it for up to 12 steps, towards 0.12 eV/Å. Atoms tagged 0 stayed where the potentials put them, and those tagged 2 moved as one body. The undoped stacks' and crystalline oxides' values were calculated beforehand in the DFT code, with the same PAW files. A threshold shift is the vacuum step of a blank, which is the same stack with a layer of HfO₂, less this stack's.", "check_against_measurements": "This method missed its check: for six elements, differences between mean shifts were 0.32 V off, where 0.25 was allowed and predicting no change gives 0.44. That supports a large change's direction, and not its size. The other quantities are unchecked. No measured shift was compared for Na.", "limits": "There is no silicon channel, gate metal or fixed charge, and the layer was put at the interface by hand. The potentials have no explicit long-range electrostatics. PET-MAD's energies favour large dipoles more than r²SCAN's do, so it probably exaggerates differences between layers. The slab's free faces can set its gap. The melt's height is fixed by an assumed volume for each oxide, which the added thickness mostly repeats.", "note": "This is one small glass. Its step scatters from glass to glass by 0.6 to 1.2 V, depending on the layer, so only the mean of many is a prediction. A state's shares are as the DFT code divides it among the atoms, and another division would give other shares.", "zero_of_the_shifts": "The blank only adds HfO₂ to HfO₂, which should shift nothing, yet its vacuum step lies 0.26 ± 0.05 V from that of the stack with no layer, for an unknown cause. So the zero of these shifts is unsure by about that much, and those from the blank were mostly more negative than the measured ones.", "threshold_shift_of_all_cells_V": {"mean": -1.334, "standard_error": 0.088, "cells": 127, "mean_from_the_stack_with_no_layer": -1.066}, "r2SCAN": {"vacuum_step_hafnia_less_silica_eV": -0.445, "slab_gap_eV": 3.612, "highest_filled_state_shares": {"O": 0.92, "Si": 0.06, "Hf": 0.0, "Na": 0.02, "Ta": 0.0}, "lowest_empty_state_shares": {"O": 0.41, "Si": 0.0, "Hf": 0.58, "Na": 0.0, "Ta": 0.0}, "threshold_shift_V": -1.08, "largest_force_left_eV_per_angstrom": 0.117, "dopants": {"Na": {"effective_coordination_number": 3.99, "oxygen_bond_angstrom": 2.393, "share_of_its_oxygens_on_Si": 0.56, "share_of_its_oxygens_on_Hf": 0.48}, "Ta": {"effective_coordination_number": 4.44, "oxygen_bond_angstrom": 1.902, "share_of_its_oxygens_on_Si": 0.3, "share_of_its_oxygens_on_Hf": 0.6}}, "Si_O_Si_bridges": 45, "oxygens_on_one_Si": 7, "O_O_bonds": 0}, "structure_from_the_learned_potentials": {"cell_angstrom": [10.5, 10.5, 29.0], "elements": "O Si Si O O O Si O O O O Si O Si Si O Si Si O O O Si Si O O O O O O O O O Si O O O Si Si O O O Si O O O O Si O Si O Si O O O O Si O O Si Si O O Si Si O O Si O Si O O O Hf O O Hf O O Hf O O O Hf Hf Hf O O Hf O O Hf O O Hf O O O Hf O O O O O O Hf Hf O O O O O O O O O O O Hf Hf O O O O O O Hf Hf O O Hf O O Hf Hf Hf O O O O Hf O Hf Hf Hf O O Na O O O Na Ta O Na Na O Na Ta Na O", "tags": "1101111001111010111110111011011110010100000000110000011001111100100100001221221122211221221112221111111221112112122212211121221222112222211112211111111111111111", "positions_angstrom": [[1.504, 2.523, 9.786], [1.757, 7.962, 9.58], [0.545, 3.571, 9.036], [0.798, 2.355, 12.469], [0.024, 4.661, 10.142], [7.486, 2.999, 12.549], [4.544, 1.974, 12.963], [4.433, 6.752, 5.449], [5.133, 9.379, 5.945], [9.014, 9.52, 10.68], [4.854, 5.539, 9.695], [10.04, 6.105, 10.69], [7.427, 0.216, 12.409], [8.955, 9.348, 7.085], [2.144, 7.874, 13.538], [5.259, 4.156, 5.505], [9.662, 7.433, 13.235], [7.769, 9.326, 11.67], [0.632, 8.097, 12.939], [4.471, 0.138, 10.467], [5.52, 4.99, 12.631], [8.358, 6.497, 8.339], [3.098, 10.086, 11.486], [5.11, 2.656, 11.562], [3.741, 3.166, 13.721], [4.256, 7.725, 7.886], [8.672, 6.483, 9.902], [9.706, 6.096, 12.278], [6.817, 6.023, 8.263], [3.515, 0.827, 12.612], [8.26, 8.216, 12.752], [6.442, 9.03, 10.654], [5.885, 10.368, 9.72], [9.848, 2.943, 8.061], [9.446, 10.3, 8.299], [3.073, 9.02, 12.839], [4.066, 5.213, 5.883], [0.807, 1.65, 11.097], [5.896, 3.523, 7.915], [5.955, 1.586, 5.99], [10.474, 4.151, 5.772], [6.244, 3.152, 6.369], [1.408, 8.662, 8.122], [2.59, 8.597, 5.882], [10.284, 9.016, 6.16], [8.441, 7.936, 7.659], [6.28, 3.811, 11.805], [9.813, 1.458, 10.399], [6.064, 0.06, 6.603], [7.864, 3.404, 6.183], [1.165, 8.214, 6.589], [2.559, 4.74, 5.435], [1.379, 4.453, 7.938], [7.298, 0.742, 9.677], [1.676, 0.265, 10.998], [1.242, 4.994, 6.387], [0.971, 6.608, 6.418], [2.479, 6.505, 9.381], [7.374, 1.56, 13.33], [8.907, 0.33, 9.726], [3.033, 6.489, 13.177], [6.846, 4.161, 10.305], [9.262, 3.897, 6.847], [3.867, 6.323, 8.676], [2.889, 8.731, 10.423], [5.434, 0.229, 8.103], [4.122, 8.143, 6.288], [0.449, 7.408, 10.335], [6.134, 4.733, 8.976], [9.126, 5.378, 7.489], [7.634, 10.082, 6.446], [3.843, 5.244, 7.482], [0.532, 10.448, 18.294], [5.543, 7.654, 21.748], [5.541, 10.377, 21.555], [8.85, 0.584, 16.178], [9.042, 7.653, 21.747], [7.294, 5.167, 23.509], [0.327, 7.54, 16.467], [7.141, 1.654, 19.882], [9.045, 10.377, 21.555], [0.292, 2.727, 23.559], [9.042, 3.874, 23.136], [9.016, 2.319, 18.942], [5.601, 7.273, 19.189], [3.791, 5.168, 23.51], [9.04, 2.403, 21.747], [3.767, 5.494, 17.18], [3.791, 7.976, 23.562], [7.292, 2.726, 23.565], [8.754, 8.7, 19.701], [0.309, 9.087, 19.838], [2.644, 4.922, 15.458], [9.044, 9.124, 23.138], [0.293, 7.976, 23.561], [0.293, 10.418, 23.512], [9.227, 7.682, 18.074], [1.835, 2.916, 19.57], [7.869, 4.049, 19.067], [8.898, 10.494, 18.708], [7.535, 6.715, 19.867], [10.262, 9.614, 16.44], [2.089, 6.429, 17.775], [0.291, 5.168, 23.51], [2.043, 3.874, 23.136], [9.313, 5.566, 18.844], [3.75, 7.233, 19.975], [10.313, 1.681, 17.276], [7.292, 10.416, 23.512], [4.901, 7.313, 17.386], [7.232, 9.964, 16.506], [9.044, 5.127, 21.552], [3.87, 2.574, 20.019], [2.043, 10.376, 21.555], [5.543, 5.128, 21.554], [5.543, 2.403, 21.749], [6.713, 9.056, 19.225], [5.543, 3.874, 23.136], [7.292, 6.539, 22.036], [5.14, 5.147, 18.766], [8.529, 1.409, 14.422], [0.295, 6.475, 19.946], [2.043, 2.402, 21.747], [0.258, 1.512, 19.947], [3.792, 2.727, 23.562], [3.792, 1.287, 22.038], [6.588, 0.363, 18.187], [7.293, 7.976, 23.563], [2.041, 5.128, 21.553], [2.042, 9.124, 23.137], [0.044, 3.867, 19.049], [1.762, 8.888, 17.791], [0.291, 6.538, 22.035], [5.543, 9.124, 23.138], [0.291, 1.288, 22.036], [2.042, 7.654, 21.745], [3.792, 10.418, 23.513], [4.63, 0.021, 17.92], [2.832, 3.591, 17.85], [1.843, 7.672, 19.386], [5.099, 5.433, 15.485], [7.291, 1.288, 22.038], [3.792, 6.539, 22.035], [5.77, 3.414, 19.613], [3.212, 1.302, 15.869], [5.822, 1.549, 13.877], [0.811, 3.881, 16.524], [1.941, 7.876, 15.147], [9.546, 7.29, 14.838], [5.475, 2.478, 17.868], [3.61, 9.071, 16.401], [3.733, 1.675, 17.527], [7.827, 1.859, 17.343], [1.864, 1.491, 14.106], [7.445, 7.707, 16.071], [10.057, 5.673, 17.007], [3.772, 2.222, 9.633], [3.94, 5.021, 14.118], [4.714, 7.136, 11.577], [2.203, 1.138, 18.58]]}, "structure_after_r2SCAN": {"cell_angstrom": [10.5, 10.5, 29.0], "elements": "O Si Si O O O Si O O O O Si O Si Si O Si Si O O O Si Si O O O O O O O O O Si O O O Si Si O O O Si O O O O Si O Si O Si O O O O Si O O Si Si O O Si Si O O Si O Si O O O Hf O O Hf O O Hf O O O Hf Hf Hf O O Hf O O Hf O O Hf O O O Hf O O O O O O Hf Hf O O O O O O O O O O O Hf Hf O O O O O O Hf Hf O O Hf O O Hf Hf Hf O O O O Hf O Hf Hf Hf O O Na O O O Na Ta O Na Na O Na Ta Na O", "tags": "1101111001111010111110111011011110010100000000110000011001111100100100001221221122211221221112221111111221112112122212211121221222112222211112211111111111111111", "positions_angstrom": [[1.512, 2.539, 9.785], [1.756, 7.961, 9.573], [0.545, 3.571, 9.036], [0.737, 2.328, 12.443], [0.019, 4.657, 10.135], [7.446, 2.98, 12.476], [4.466, 2.047, 12.889], [4.433, 6.752, 5.449], [5.133, 9.379, 5.945], [9.019, 9.559, 10.689], [4.855, 5.541, 9.688], [10.041, 6.101, 10.677], [7.272, 0.179, 12.35], [8.955, 9.348, 7.085], [2.144, 7.944, 13.457], [5.259, 4.156, 5.505], [9.683, 7.475, 13.176], [7.744, 9.318, 11.627], [0.635, 8.165, 12.846], [4.486, 0.115, 10.458], [5.524, 5.03, 12.566], [8.358, 6.497, 8.339], [3.083, 10.118, 11.441], [5.066, 2.705, 11.485], [3.656, 3.245, 13.614], [4.256, 7.725, 7.886], [8.665, 6.482, 9.903], [9.736, 6.109, 12.267], [6.817, 6.023, 8.263], [3.43, 0.918, 12.507], [8.257, 8.215, 12.697], [6.462, 8.99, 10.563], [5.891, 10.356, 9.703], [9.848, 2.943, 8.061], [9.446, 10.3, 8.299], [3.096, 9.098, 12.81], [4.066, 5.213, 5.883], [0.797, 1.647, 11.064], [5.896, 3.523, 7.915], [5.955, 1.586, 5.99], [10.474, 4.151, 5.772], [6.244, 3.152, 6.369], [1.408, 8.662, 8.122], [2.59, 8.597, 5.882], [10.284, 9.016, 6.16], [8.441, 7.936, 7.659], [6.259, 3.83, 11.76], [9.803, 1.486, 10.357], [6.064, 0.06, 6.603], [7.864, 3.404, 6.183], [1.165, 8.214, 6.589], [2.559, 4.74, 5.435], [1.379, 4.453, 7.938], [7.295, 0.739, 9.65], [1.65, 0.257, 10.91], [1.242, 4.994, 6.387], [0.971, 6.608, 6.418], [2.474, 6.503, 9.365], [7.29, 1.549, 13.25], [8.903, 0.346, 9.714], [2.996, 6.563, 13.033], [6.87, 4.173, 10.28], [9.262, 3.897, 6.847], [3.867, 6.323, 8.676], [2.879, 8.732, 10.416], [5.434, 0.229, 8.103], [4.122, 8.143, 6.288], [0.434, 7.402, 10.291], [6.134, 4.733, 8.976], [9.126, 5.378, 7.489], [7.634, 10.082, 6.446], [3.843, 5.244, 7.482], [0.556, 10.558, 18.149], [5.55, 7.738, 21.583], [5.548, 10.461, 21.39], [8.855, 0.642, 16.064], [9.049, 7.737, 21.582], [7.301, 5.251, 23.345], [0.345, 7.616, 16.382], [7.144, 1.752, 19.729], [9.052, 10.461, 21.39], [0.298, 2.811, 23.395], [9.049, 3.958, 22.972], [9.016, 2.412, 18.788], [5.614, 7.378, 19.042], [3.798, 5.252, 23.345], [9.047, 2.487, 21.582], [3.753, 5.634, 17.054], [3.798, 8.06, 23.397], [7.299, 2.81, 23.4], [8.786, 8.8, 19.56], [0.324, 9.203, 19.7], [2.59, 5.03, 15.346], [9.05, 9.208, 22.973], [0.3, 8.06, 23.396], [0.3, 10.502, 23.347], [9.266, 7.79, 17.936], [1.834, 3.019, 19.422], [7.863, 4.143, 18.917], [8.91, 10.589, 18.548], [7.557, 6.807, 19.707], [10.287, 9.696, 16.31], [2.074, 6.565, 17.637], [0.298, 5.252, 23.345], [2.05, 3.958, 22.971], [9.315, 5.654, 18.719], [3.758, 7.324, 19.817], [10.316, 1.779, 17.12], [7.299, 10.5, 23.347], [4.894, 7.459, 17.254], [7.225, 10.037, 16.38], [9.051, 5.211, 21.387], [3.889, 2.653, 19.835], [2.05, 10.46, 21.39], [5.55, 5.212, 21.389], [5.55, 2.487, 21.584], [6.738, 9.149, 19.093], [5.55, 3.958, 22.972], [7.299, 6.623, 21.871], [5.148, 5.273, 18.612], [8.483, 1.383, 14.286], [0.295, 6.594, 19.793], [2.05, 2.486, 21.582], [0.265, 1.607, 19.789], [3.799, 2.811, 23.398], [3.799, 1.371, 21.873], [6.596, 0.439, 18.058], [7.3, 8.06, 23.399], [2.048, 5.212, 21.388], [2.05, 9.208, 22.972], [0.046, 3.971, 18.921], [1.814, 9.028, 17.678], [0.298, 6.622, 21.87], [5.55, 9.208, 22.973], [0.298, 1.372, 21.872], [2.049, 7.738, 21.58], [3.799, 10.502, 23.348], [4.629, 0.164, 17.84], [2.843, 3.727, 17.725], [1.854, 7.801, 19.257], [5.035, 5.579, 15.346], [7.298, 1.372, 21.873], [3.799, 6.623, 21.871], [5.791, 3.534, 19.451], [3.277, 1.417, 15.742], [5.74, 1.594, 13.798], [0.791, 3.965, 16.394], [1.969, 7.949, 15.058], [9.577, 7.35, 14.767], [5.496, 2.644, 17.699], [3.638, 9.23, 16.268], [3.767, 1.822, 17.403], [7.828, 1.937, 17.206], [1.805, 1.549, 14.104], [7.44, 7.793, 15.929], [10.053, 5.754, 16.892], [3.745, 2.176, 9.591], [3.875, 5.101, 14.006], [4.771, 7.189, 11.548], [2.197, 1.281, 18.402]]}, "run_times": ["melt and quench of 2 cells with the learned potential PET-MAD, 64 runs (160 atoms): 1,994 to 6,026 s each on 4 vCPUs (AMD EPYC, Intel Xeon).", "r²SCAN relaxation, 127 runs (160 atoms): 106 to 1,113 s each on 16 vCPUs (AMD EPYC, Intel Xeon).", "HSE06 single point, 4 runs (160 atoms): 590 to 739 s each on 16 vCPUs (AMD EPYC, Intel Xeon)."]}